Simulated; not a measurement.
{"film": "organosilicate glass (SiCOH) with one methyl group to three Si", "gas": "H₂O", "bond": "Si–CH₃", "reaction": "Si–CH₃ + H₂O → Si–OH + CH₄", "method": "Plane-wave PAW DFT in VASP 6.6.1, at Γ, in fixed periodic cells with one molecule and no spin. The learned potential PET-MAD, with D3(BJ), proposed paths from each bond's roomiest sides, chose the bonds that DFT repeats, and chose the optimiser's steps. r²SCAN+rVV10 converged every minimum and saddle on its own forces at 400 eV, and relaxed down both sides of each saddle. Vibrations, and the energies that an outcome or a doubt quotes, are also at those settings. The other energies are single points at those structures, at 600 eV and with harder PAW datasets for most non-metals, in r²SCAN+rVV10, r²SCAN, rev-vdW-DF2 and PBE0-D3(BJ), of which the last three may prefer other structures. The top and the products were also tried as a triplet and with opposed spins, in r²SCAN+rVV10.", "cells": "The film is modelled by 5 periodic cells, with no surface, which were chosen from 12 for a low energy and a wide gap. Each was built from chosen groups, with no dangling bond, by Wooten, Winer and Weaire's bond switching on our own rough springs, at a chosen 1.72 g/cm³, so its chemistry is assumed, and a deposited film has more defects. The learned potential PET-MAD-S 1.6 then relaxed each, with or without a brief anneal, and kept whichever of 60 or more local disturbances lowered it, and r²SCAN+rVV10 relaxed it to zero stress. This record uses 3 of them, with their atoms relaxed again in VASP.", "atoms_in_a_cell": {"Si": 30, "C": 10, "O": 55, "H": 30}, "check_against_measurements": "These reactions missed our check against the literature, which is thin, and covers only H₂O and H₂ at Si–O, Ge–O, Si–Si and Si–N. With zero-point energies, r²SCAN+rVV10's lowest energies of reaction were 0.5 to 1.6 eV under four measured enthalpies, in silica, a sodium silicate and amorphous silicon, with one sign right. That mean error of 1.1 eV, or 530% of their size, misses both our first mark of 35% and the looser 0.3 eV that replaced it. Looking afterwards, we found each measured value between our lowest and typical ones, so these quickly made cells' most strained bonds are probably weaker than those that such measurements see. Only two of three measured orders were right, as H₂ came out harder to free from silicon than from its nitride. Two barriers met their mark of 25% on average, which says little: H₂'s release from silicon was 36% too high, and SiO₂'s typical barrier for H₂O matched a value that a model only extrapolates from the growth of cracks.", "known_errors": "In 14 such reactions of small molecules, all four functionals put the top too low against CCSD(T), by 0.16 to 0.23 eV on average (12 to 18%). So their agreement doesn't bound the error, and a rate may be 10³ to 10⁴ times too high at 25 °C, though tunnelling would raise the true one. Their energies of reaction were 0.03 to 0.05 eV off (4 to 8%). At 26 bonds in films, none of them a sulphide or selenide, our second DFT code agreed in r²SCAN+rVV10 to about 0.01 eV (1 to 2%). So did a 2×2×2 mesh, but for In₂O₃ and silicon's Si–Si, where it was 0.05 to 0.08 eV higher (3 to 13%). The search can miss the molecule's lowest pose near a bond, which leaves a barrier too low. The rest is by the learned potential. In a cell twice as wide, tops moved by 0.05 eV on average (3%) and products by 0.08 eV (13%), mostly down. The choice of random bonds leaves a typical value unsure by about 0.2 eV (11% of a top, and 27% of an energy of reaction), and a lowest value depends on these cells' few most strained bonds. In eight cases of silicon's compounds with no metal, a search with twice the effort moved no lowest or median top or energy of reaction by over 0.07 eV (7% of their mean size).", "definitions": "The molecule H–Y splits across one of the film's bonds M–X, to give M–Y and X–H. Here M is Si, X is C, and Y is the molecule's O. Energies over the free gas include the strain of making room in a cell of fixed volume, which a surface would spare, and which can outweigh the bonds' own energies in a dense film or for a large molecule. The molecule reacts alone, inside the film. A second molecule, a surface, a charge or a radical can lower the barrier greatly. Other reactions, as where H goes to an atom that isn't bonded to M, weren't searched, and may be easier or end lower. These products too may lie lower once they have moved further apart. The top is the path's highest saddle, and the barrier counts from the lowest minimum found before it, which is usually the intact molecule near the bond or bound to M. Its way through the film to that minimum isn't included, and may be the slower step. The potential also proposed other forms of the molecule and of the products near the path's two ends, and the ways between those and the path weren't followed. The energy of reaction is that of the products' lowest form found, with the molecule that leaves taken to the gas. Where the film relaxed lower once the gas was taken away, energies count from that. Rates are for one bond, by harmonic transition-state theory, with no tunnelling or back reaction. Only the molecule, M, X and X's own H vibrate, none more softly than 60 cm⁻¹. A prefactor goes with the barrier as given, and so holds the zero-point term. The rate at 1 bar is the rate once there times the chance that a molecule is there, in equilibrium with an ideal gas, and free energies have each gas at 1 bar. The film needn't last at these temperatures.", "search": "The cells have 30 such bonds. The potential searched 24 at random, and 6 more whose tops or products were their cell's lowest in a quicker look at the rest. At the random ones it found a saddle at 24. Those counts aren't DFT's.", "summary_eV": {"the lowest top over the free gas": {"r²SCAN+rVV10": 1.4, "r²SCAN": 1.6, "rev-vdW-DF2": 1.38, "PBE0-D3(BJ)": 1.54}, "the barrier at the bond with the lowest top": {"r²SCAN+rVV10": 1.81, "r²SCAN": 1.88, "rev-vdW-DF2": 1.76, "PBE0-D3(BJ)": 1.93}, "the lowest energy of reaction": {"r²SCAN+rVV10": -1.43, "r²SCAN": -1.52, "rev-vdW-DF2": -1.35, "PBE0-D3(BJ)": -1.3}, "a typical top over the free gas": {"r²SCAN+rVV10": 1.71, "r²SCAN": 1.88, "rev-vdW-DF2": 1.74, "PBE0-D3(BJ)": 1.86, "note": "It's over 3 bonds."}, "a typical barrier": {"r²SCAN+rVV10": 2.13, "r²SCAN": 2.16, "rev-vdW-DF2": 2.12, "PBE0-D3(BJ)": 2.23, "note": "It's over 3 bonds."}, "a typical energy of reaction": {"r²SCAN+rVV10": -1.14, "r²SCAN": -1.21, "rev-vdW-DF2": -1.03, "PBE0-D3(BJ)": -1.01, "note": "It's over 3 bonds."}}, "methods_agree_on": {"the sign of the lowest energy of reaction": true, "the sign of a typical energy of reaction": true, "the order of the bonds' tops": false, "the order of their energies of reaction": true}, "bonds": [{"cell": 1, "atoms_M_and_X": [20, 34], "chosen_for": "being typical", "outcome": "The path has one saddle.", "over_the_free_gas_and_the_bare_film_eV": {"before the top": {"r²SCAN+rVV10": -0.47, "r²SCAN": -0.34, "rev-vdW-DF2": -0.46, "PBE0-D3(BJ)": -0.44}, "top": {"r²SCAN+rVV10": 1.68, "r²SCAN": 1.84, "rev-vdW-DF2": 1.67, "PBE0-D3(BJ)": 1.81}, "products": {"r²SCAN+rVV10": -1.17, "r²SCAN": -1.23, "rev-vdW-DF2": -1.06, "PBE0-D3(BJ)": -1.04}}, "barrier_eV": {"r²SCAN+rVV10": 2.15, "r²SCAN": 2.18, "rev-vdW-DF2": 2.13, "PBE0-D3(BJ)": 2.25}, "r²SCAN+rVV10": {"zero-point_energies_to_add_eV": {"before the top": 0.07, "top": -0.02, "products": 0.03}, "top's_imaginary_wavenumber_with_the_rest_of_the_film_held_per_cm": 1102, "bare_film": {"M's_neighbours_Å": "O 1.62, O 1.63, O 1.64, C 1.83", "X's_neighbours_Å": "H 1.09, H 1.10, H 1.10, Si 1.83", "angles_at_X_from_M_degrees": [110, 111, 111], "distances_Å": {"M–X": 1.83}, "Bader_charges": {"M": 3.15, "X": -0.8}, "gap_at_Γ_eV": {"r²SCAN+rVV10": 6.2, "PBE0-D3(BJ)": 8.0}}, "before the top": {"distances_Å": {"M–X": 1.83, "M–Y": 4.33, "Y–H": 0.97, "X–H": 4.48}, "Bader_charges": {"M": 3.15, "X": -0.78, "Y": -1.23, "H": 0.6}, "Y's_neighbours_Å": "H 0.97, H 0.97", "gap_at_Γ_eV": {"r²SCAN+rVV10": 5.74, "PBE0-D3(BJ)": 7.83}}, "top": {"distances_Å": {"M–X": 2.16, "M–Y": 1.85, "Y–H": 1.26, "X–H": 1.35}, "Bader_charges": {"M": 3.2, "X": -0.66, "Y": -1.35, "H": 0.44}, "gap_at_Γ_eV": {"r²SCAN+rVV10": 5.53, "PBE0-D3(BJ)": 7.29}}, "products": {"distances_Å": {"M–Y": 1.63}, "Bader_charges": {"M": 3.26, "Y": -1.46}, "Y's_neighbours_Å": "H 0.97, Si 1.63", "gap_at_Γ_eV": {"r²SCAN+rVV10": 6.23, "PBE0-D3(BJ)": 8.02}}, "atoms_about_M_at_the_top_Å": "Si(M) 0.00 0.00 0.00; O 1.38 0.85 0.25; O -0.61 0.03 -1.52; O 0.61 -1.56 -0.08; H(H) -1.12 0.48 1.34; O(Y) -1.06 1.43 0.52; C(X) -0.89 -0.75 1.82; H -1.89 1.47 0.00; H 0.03 -1.15 2.26; H -1.48 -1.56 1.39; Si 2.72 0.54 1.10; H -1.47 -0.34 2.66; H -3.09 1.15 3.19; H -2.05 -3.07 2.86", "rates": {"25 °C": {"log10_prefactor_per_s": 12.9, "log10_rate_once_there_per_s": -23.4, "log10_rate_at_1_bar_per_s": -23.5, "its_range_over_the_methods": [-25.5, -23.1], "free_energy_of_reaction_eV": -1.11}, "400 °C": {"log10_prefactor_per_s": 11.8, "log10_rate_once_there_per_s": -4.3, "log10_rate_at_1_bar_per_s": -7.3, "its_range_over_the_methods": [-8.5, -7.2], "free_energy_of_reaction_eV": -1.05}, "900 °C": {"log10_prefactor_per_s": 11.4, "log10_rate_once_there_per_s": 2.2, "log10_rate_at_1_bar_per_s": -1.9, "its_range_over_the_methods": [-2.6, -1.8], "free_energy_of_reaction_eV": -0.95}}}}, {"cell": 1, "atoms_M_and_X": [24, 37], "chosen_for": "being typical", "outcome": "The path has one saddle.", "over_the_free_gas_and_the_bare_film_eV": {"before the top": {"r²SCAN+rVV10": -0.36, "r²SCAN": -0.18, "rev-vdW-DF2": -0.25, "PBE0-D3(BJ)": -0.26}, "top": {"r²SCAN+rVV10": 1.76, "r²SCAN": 1.91, "rev-vdW-DF2": 1.73, "PBE0-D3(BJ)": 1.9}, "products": {"r²SCAN+rVV10": -1.15, "r²SCAN": -1.21, "rev-vdW-DF2": -1.04, "PBE0-D3(BJ)": -1.02}}, "barrier_eV": {"r²SCAN+rVV10": 2.12, "r²SCAN": 2.09, "rev-vdW-DF2": 1.99, "PBE0-D3(BJ)": 2.15}, "r²SCAN+rVV10": {"zero-point_energies_to_add_eV": {"before the top": 0.09, "top": -0.04, "products": 0.02}, "top's_imaginary_wavenumber_with_the_rest_of_the_film_held_per_cm": 1181, "bare_film": {"M's_neighbours_Å": "O 1.61, O 1.62, O 1.64, C 1.83", "X's_neighbours_Å": "H 1.09, H 1.09, H 1.09, Si 1.83", "angles_at_X_from_M_degrees": [110, 111, 112], "distances_Å": {"M–X": 1.83}, "Bader_charges": {"M": 3.16, "X": -0.74}, "gap_at_Γ_eV": {"r²SCAN+rVV10": 6.2, "PBE0-D3(BJ)": 8.0}}, "before the top": {"distances_Å": {"M–X": 1.83, "M–Y": 3.59, "Y–H": 0.97, "X–H": 3.04}, "Bader_charges": {"M": 3.16, "X": -0.81, "Y": -1.25, "H": 0.6}, "Y's_neighbours_Å": "H 0.97, H 0.97", "gap_at_Γ_eV": {"r²SCAN+rVV10": 5.67, "PBE0-D3(BJ)": 7.69}}, "top": {"distances_Å": {"M–X": 2.18, "M–Y": 1.83, "Y–H": 1.22, "X–H": 1.37}, "Bader_charges": {"M": 3.21, "X": -0.64, "Y": -1.34, "H": 0.49}, "gap_at_Γ_eV": {"r²SCAN+rVV10": 5.79, "PBE0-D3(BJ)": 7.54}}, "products": {"distances_Å": {"M–Y": 1.62}, "Bader_charges": {"M": 3.26, "Y": -1.45}, "Y's_neighbours_Å": "H 0.96, Si 1.62", "gap_at_Γ_eV": {"r²SCAN+rVV10": 6.2, "PBE0-D3(BJ)": 7.98}}, "atoms_about_M_at_the_top_Å": "Si(M) 0.00 0.00 0.00; O -0.52 0.57 1.42; O 0.54 -1.54 0.19; O -1.43 -0.31 -0.81; O(Y) 1.71 0.61 0.16; H(H) 1.21 1.18 -0.79; C(X) 0.10 1.62 -1.46; H 2.44 -0.03 0.10; H -0.77 2.14 -1.03; H -0.18 1.15 -2.40; H 0.83 2.42 -1.69; H 1.70 1.60 2.54", "rates": {"25 °C": {"log10_prefactor_per_s": 14.3, "log10_rate_once_there_per_s": -21.6, "log10_rate_at_1_bar_per_s": -23.8, "its_range_over_the_methods": [-26.4, -23.4], "free_energy_of_reaction_eV": -1.1}, "400 °C": {"log10_prefactor_per_s": 13.0, "log10_rate_once_there_per_s": -2.9, "log10_rate_at_1_bar_per_s": -7.8, "its_range_over_the_methods": [-9.0, -7.6], "free_energy_of_reaction_eV": -1.03}, "900 °C": {"log10_prefactor_per_s": 12.6, "log10_rate_once_there_per_s": 3.5, "log10_rate_at_1_bar_per_s": -2.1, "its_range_over_the_methods": [-2.8, -2.0], "free_energy_of_reaction_eV": -0.94}}}}, {"cell": 1, "atoms_M_and_X": [30, 33], "chosen_for": "a low top", "outcome": "The path has one saddle.", "over_the_free_gas_and_the_bare_film_eV": {"before the top": {"r²SCAN+rVV10": -0.02, "r²SCAN": 0.18, "rev-vdW-DF2": 0.11, "PBE0-D3(BJ)": 0.1}, "top": {"r²SCAN+rVV10": 1.4, "r²SCAN": 1.57, "rev-vdW-DF2": 1.43, "PBE0-D3(BJ)": 1.56}, "products": {"r²SCAN+rVV10": -1.3, "r²SCAN": -1.39, "rev-vdW-DF2": -1.2, "PBE0-D3(BJ)": -1.16}}, "barrier_eV": {"r²SCAN+rVV10": 1.42, "r²SCAN": 1.4, "rev-vdW-DF2": 1.32, "PBE0-D3(BJ)": 1.46}, "r²SCAN+rVV10": {"zero-point_energies_to_add_eV": {"before the top": 0.12, "top": -0.03, "products": 0.01}, "top's_imaginary_wavenumber_with_the_rest_of_the_film_held_per_cm": 1220, "bare_film": {"M's_neighbours_Å": "O 1.63, O 1.63, O 1.63, C 1.83", "X's_neighbours_Å": "H 1.09, H 1.09, H 1.10, Si 1.83", "angles_at_X_from_M_degrees": [110, 111, 112], "distances_Å": {"M–X": 1.83}, "Bader_charges": {"M": 3.15, "X": -0.73}, "gap_at_Γ_eV": {"r²SCAN+rVV10": 6.2, "PBE0-D3(BJ)": 8.0}}, "before the top": {"distances_Å": {"M–X": 1.85, "M–Y": 2.45, "Y–H": 0.97, "X–H": 2.73}, "Bader_charges": {"M": 3.14, "X": -0.73, "Y": -1.29, "H": 0.65}, "Y's_neighbours_Å": "H 0.97, H 0.97", "gap_at_Γ_eV": {"r²SCAN+rVV10": 5.71, "PBE0-D3(BJ)": 7.61}}, "top": {"distances_Å": {"M–X": 2.16, "M–Y": 1.8, "Y–H": 1.19, "X–H": 1.41}, "Bader_charges": {"M": 3.2, "X": -0.68, "Y": -1.38, "H": 0.51}, "gap_at_Γ_eV": {"r²SCAN+rVV10": 5.24, "PBE0-D3(BJ)": 6.94}}, "products": {"distances_Å": {"M–Y": 1.61}, "Bader_charges": {"M": 3.26, "Y": -1.46}, "Y's_neighbours_Å": "H 0.97, Si 1.61", "gap_at_Γ_eV": {"r²SCAN+rVV10": 6.17, "PBE0-D3(BJ)": 8.05}}, "atoms_about_M_at_the_top_Å": "Si(M) 0.00 0.00 0.00; O 0.91 -0.60 -1.22; O 0.92 -0.24 1.36; O 0.12 1.67 -0.01; O(Y) -1.60 0.13 -0.81; H(H) -1.66 -0.85 -0.14; C(X) -0.98 -1.84 0.59; H -2.16 0.91 -0.63; H -0.16 -2.47 0.22; H -0.98 -1.83 1.68; H -1.90 -2.36 0.28; O -3.07 2.47 0.09; O -4.22 -0.49 1.19; O -4.29 -0.82 -1.40", "rates": {"25 °C": {"log10_prefactor_per_s": 14.7, "log10_rate_once_there_per_s": -9.3, "log10_rate_at_1_bar_per_s": -18.3, "its_range_over_the_methods": [-21.2, -18.3], "free_energy_of_reaction_eV": -1.25}, "400 °C": {"log10_prefactor_per_s": 13.4, "log10_rate_once_there_per_s": 2.7, "log10_rate_at_1_bar_per_s": -5.6, "its_range_over_the_methods": [-6.8, -5.6], "free_energy_of_reaction_eV": -1.19}, "900 °C": {"log10_prefactor_per_s": 12.9, "log10_rate_once_there_per_s": 6.8, "log10_rate_at_1_bar_per_s": -1.0, "its_range_over_the_methods": [-1.7, -1.0], "free_energy_of_reaction_eV": -1.1}}}}, {"cell": 2, "atoms_M_and_X": [26, 32], "chosen_for": "low products", "outcome": "The path has one saddle.", "over_the_free_gas_and_the_bare_film_eV": {"before the top": {"r²SCAN+rVV10": -0.07, "r²SCAN": 0.11, "rev-vdW-DF2": -0.03, "PBE0-D3(BJ)": 0.06}, "top": {"r²SCAN+rVV10": 1.47, "r²SCAN": 1.67, "rev-vdW-DF2": 1.46, "PBE0-D3(BJ)": 1.66}, "products": {"r²SCAN+rVV10": -1.43, "r²SCAN": -1.52, "rev-vdW-DF2": -1.35, "PBE0-D3(BJ)": -1.3}}, "barrier_eV": {"r²SCAN+rVV10": 1.54, "r²SCAN": 1.55, "rev-vdW-DF2": 1.49, "PBE0-D3(BJ)": 1.6}, "r²SCAN+rVV10": {"zero-point_energies_to_add_eV": {"before the top": 0.11, "top": -0.04, "products": 0.02}, "top's_imaginary_wavenumber_with_the_rest_of_the_film_held_per_cm": 1173, "bare_film": {"M's_neighbours_Å": "O 1.62, O 1.63, O 1.64, C 1.83", "X's_neighbours_Å": "H 1.09, H 1.09, H 1.09, Si 1.83", "angles_at_X_from_M_degrees": [109, 112, 113], "distances_Å": {"M–X": 1.83}, "Bader_charges": {"M": 3.15, "X": -0.79}, "gap_at_Γ_eV": {"r²SCAN+rVV10": 6.16, "PBE0-D3(BJ)": 7.95}}, "before the top": {"distances_Å": {"M–X": 1.86, "M–Y": 2.42, "Y–H": 0.97, "X–H": 2.86}, "Bader_charges": {"M": 3.14, "X": -0.71, "Y": -1.26, "H": 0.63}, "Y's_neighbours_Å": "H 0.97, H 0.97", "gap_at_Γ_eV": {"r²SCAN+rVV10": 5.76, "PBE0-D3(BJ)": 7.6}}, "top": {"distances_Å": {"M–X": 2.19, "M–Y": 1.81, "Y–H": 1.24, "X–H": 1.36}, "Bader_charges": {"M": 3.2, "X": -0.65, "Y": -1.38, "H": 0.48}, "gap_at_Γ_eV": {"r²SCAN+rVV10": 5.5, "PBE0-D3(BJ)": 7.22}}, "products": {"distances_Å": {"M–Y": 1.61}, "Bader_charges": {"M": 3.26, "Y": -1.48}, "Y's_neighbours_Å": "H 0.97, Si 1.61", "gap_at_Γ_eV": {"r²SCAN+rVV10": 6.22, "PBE0-D3(BJ)": 8.05}}, "atoms_about_M_at_the_top_Å": "Si(M) 0.00 0.00 0.00; O -1.07 -1.23 0.03; O -0.74 1.42 -0.33; O 0.67 -0.30 -1.51; O(Y) -0.07 0.32 1.78; H(H) 1.11 0.16 1.46; C(X) 2.04 -0.41 0.66; H -0.45 1.17 2.09; H 2.02 -1.48 0.40; H 2.62 0.15 -0.07; H 2.59 -0.34 1.62; O 2.28 2.52 1.67; H 1.05 -2.03 3.49; H 2.57 -2.36 2.64", "rates": {"25 °C": {"log10_prefactor_per_s": 14.8, "log10_rate_once_there_per_s": -11.2, "log10_rate_at_1_bar_per_s": -19.3, "its_range_over_the_methods": [-22.5, -19.1], "free_energy_of_reaction_eV": -1.39}, "400 °C": {"log10_prefactor_per_s": 13.5, "log10_rate_once_there_per_s": 1.9, "log10_rate_at_1_bar_per_s": -5.9, "its_range_over_the_methods": [-7.4, -5.9], "free_energy_of_reaction_eV": -1.32}, "900 °C": {"log10_prefactor_per_s": 13.1, "log10_rate_once_there_per_s": 6.5, "log10_rate_at_1_bar_per_s": -1.2, "its_range_over_the_methods": [-2.0, -1.2], "free_energy_of_reaction_eV": -1.22}}}}, {"cell": 3, "atoms_M_and_X": [8, 33], "chosen_for": "a low top", "outcome": "The path has one saddle. The barrier counts from another minimum of the molecule's, which lies 0.13 eV under the path's start. That minimum was found close by in another search, which may not be among these runs.", "over_the_free_gas_and_the_bare_film_eV": {"before the top": {"r²SCAN+rVV10": -0.42, "r²SCAN": -0.28, "rev-vdW-DF2": -0.38, "PBE0-D3(BJ)": -0.38}, "top": {"r²SCAN+rVV10": 1.4, "r²SCAN": 1.6, "rev-vdW-DF2": 1.38, "PBE0-D3(BJ)": 1.54}, "products": {"r²SCAN+rVV10": -1.25, "r²SCAN": -1.33, "rev-vdW-DF2": -1.17, "PBE0-D3(BJ)": -1.13}}, "barrier_eV": {"r²SCAN+rVV10": 1.81, "r²SCAN": 1.88, "rev-vdW-DF2": 1.76, "PBE0-D3(BJ)": 1.93}, "r²SCAN+rVV10": {"zero-point_energies_to_add_eV": {"before the top": 0.06, "top": -0.02, "products": 0.03}, "top's_imaginary_wavenumber_with_the_rest_of_the_film_held_per_cm": 1119, "bare_film": {"M's_neighbours_Å": "O 1.63, O 1.63, O 1.64, C 1.83", "X's_neighbours_Å": "H 1.09, H 1.09, H 1.10, Si 1.83", "angles_at_X_from_M_degrees": [109, 111, 113], "distances_Å": {"M–X": 1.83}, "Bader_charges": {"M": 3.15, "X": -0.81}, "gap_at_Γ_eV": {"r²SCAN+rVV10": 6.27, "PBE0-D3(BJ)": 8.08}}, "before the top": {"distances_Å": {"M–X": 1.83, "M–Y": 6.47, "Y–H": 0.97, "X–H": 5.86}, "Bader_charges": {"M": 3.15, "X": -0.79, "Y": -1.24, "H": 0.61}, "Y's_neighbours_Å": "H 0.97, H 0.97", "gap_at_Γ_eV": {"r²SCAN+rVV10": 5.99, "PBE0-D3(BJ)": 7.96}}, "top": {"distances_Å": {"M–X": 2.2, "M–Y": 1.78, "Y–H": 1.13, "X–H": 1.48}, "Bader_charges": {"M": 3.2, "X": -0.64, "Y": -1.41, "H": 0.56}, "gap_at_Γ_eV": {"r²SCAN+rVV10": 5.13, "PBE0-D3(BJ)": 6.79}}, "products": {"distances_Å": {"M–Y": 1.61}, "Bader_charges": {"M": 3.26, "Y": -1.48}, "Y's_neighbours_Å": "H 0.97, Si 1.61", "gap_at_Γ_eV": {"r²SCAN+rVV10": 6.26, "PBE0-D3(BJ)": 8.08}}, "atoms_about_M_at_the_top_Å": "Si(M) 0.00 0.00 0.00; O -0.91 0.30 -1.32; O -0.73 -0.86 1.21; O -0.17 1.50 0.76; O(Y) 1.74 0.29 -0.24; H(H) 1.64 -0.80 -0.51; C(X) 0.74 -1.95 -0.69; H 2.38 0.61 0.44; H -0.23 -2.28 -1.08; H 0.97 -2.59 0.17; H 1.46 -2.22 -1.49; H 0.62 -1.37 -3.26; H 2.01 2.93 -1.23; O 3.89 0.80 1.38", "rates": {"25 °C": {"log10_prefactor_per_s": 12.3, "log10_rate_once_there_per_s": -18.4, "log10_rate_at_1_bar_per_s": -18.6, "its_range_over_the_methods": [-21.7, -18.1], "free_energy_of_reaction_eV": -1.19}, "400 °C": {"log10_prefactor_per_s": 11.1, "log10_rate_once_there_per_s": -2.5, "log10_rate_at_1_bar_per_s": -5.6, "its_range_over_the_methods": [-7.1, -5.5], "free_energy_of_reaction_eV": -1.11}, "900 °C": {"log10_prefactor_per_s": 10.7, "log10_rate_once_there_per_s": 2.9, "log10_rate_at_1_bar_per_s": -1.1, "its_range_over_the_methods": [-2.0, -1.0], "free_energy_of_reaction_eV": -0.99}}}}, {"cell": 3, "atoms_M_and_X": [28, 37], "chosen_for": "being typical", "outcome": "The path has one saddle. The barrier counts from another minimum of the molecule's, which lies 0.13 eV under the path's start.", "over_the_free_gas_and_the_bare_film_eV": {"before the top": {"r²SCAN+rVV10": -0.44, "r²SCAN": -0.3, "rev-vdW-DF2": -0.42, "PBE0-D3(BJ)": -0.42}, "top": {"r²SCAN+rVV10": 1.7, "r²SCAN": 1.89, "rev-vdW-DF2": 1.82, "PBE0-D3(BJ)": 1.87}, "products": {"r²SCAN+rVV10": -1.11, "r²SCAN": -1.18, "rev-vdW-DF2": -1.0, "PBE0-D3(BJ)": -0.98}}, "barrier_eV": {"r²SCAN+rVV10": 2.14, "r²SCAN": 2.19, "rev-vdW-DF2": 2.24, "PBE0-D3(BJ)": 2.29}, "r²SCAN+rVV10": {"zero-point_energies_to_add_eV": {"before the top": 0.06, "top": -0.03, "products": 0.01}, "top's_imaginary_wavenumber_with_the_rest_of_the_film_held_per_cm": 981, "bare_film": {"M's_neighbours_Å": "O 1.61, O 1.63, O 1.65, C 1.83", "X's_neighbours_Å": "H 1.09, H 1.09, H 1.10, Si 1.83", "angles_at_X_from_M_degrees": [110, 111, 112], "distances_Å": {"M–X": 1.83}, "Bader_charges": {"M": 3.14, "X": -0.79}, "gap_at_Γ_eV": {"r²SCAN+rVV10": 6.27, "PBE0-D3(BJ)": 8.08}}, "before the top": {"distances_Å": {"M–X": 1.83, "M–Y": 4.93, "Y–H": 0.97, "X–H": 4.63}, "Bader_charges": {"M": 3.14, "X": -0.82, "Y": -1.23, "H": 0.61}, "Y's_neighbours_Å": "H 0.97, H 0.97", "gap_at_Γ_eV": {"r²SCAN+rVV10": 5.9, "PBE0-D3(BJ)": 7.93}}, "top": {"distances_Å": {"M–X": 2.13, "M–Y": 1.85, "Y–H": 1.29, "X–H": 1.31}, "Bader_charges": {"M": 3.2, "X": -0.68, "Y": -1.34, "H": 0.43}, "gap_at_Γ_eV": {"r²SCAN+rVV10": 5.77, "PBE0-D3(BJ)": 7.55}}, "products": {"distances_Å": {"M–Y": 1.62}, "Bader_charges": {"M": 3.26, "Y": -1.44}, "Y's_neighbours_Å": "H 0.96, Si 1.62", "gap_at_Γ_eV": {"r²SCAN+rVV10": 6.24, "PBE0-D3(BJ)": 8.04}}, "atoms_about_M_at_the_top_Å": "Si(M) 0.00 0.00 0.00; O -0.84 1.34 -0.39; O 1.65 -0.11 -0.19; O -0.07 0.29 1.64; H(H) -0.66 -1.46 -0.81; O(Y) -0.20 -0.66 -1.72; C(X) -1.06 -1.80 0.39; H 0.63 -0.94 -2.13; H -1.91 -1.36 0.89; H -0.39 -2.29 1.10; Si 2.79 -0.75 0.75; H -1.47 -2.62 -0.23; H 1.79 0.64 -3.10; O -2.22 -1.19 -3.66", "rates": {"25 °C": {"log10_prefactor_per_s": 12.8, "log10_rate_once_there_per_s": -23.3, "log10_rate_at_1_bar_per_s": -23.5, "its_range_over_the_methods": [-26.3, -23.5], "free_energy_of_reaction_eV": -1.07}, "400 °C": {"log10_prefactor_per_s": 11.7, "log10_rate_once_there_per_s": -4.3, "log10_rate_at_1_bar_per_s": -7.5, "its_range_over_the_methods": [-8.9, -7.5], "free_energy_of_reaction_eV": -1.04}, "900 °C": {"log10_prefactor_per_s": 11.3, "log10_rate_once_there_per_s": 2.1, "log10_rate_at_1_bar_per_s": -2.0, "its_range_over_the_methods": [-2.8, -2.0], "free_energy_of_reaction_eV": -0.98}}}}], "run_times": ["r²SCAN+rVV10 relaxation of the film alone, in VASP, 3 runs (125 atoms): 247 to 296 s each on 16 vCPUs (AMD EPYC, Intel Xeon).", "a search for the reaction's paths with the learned potential PET-MAD and D3(BJ), 3 runs (128 atoms): 2,225 to 2,541 s each on 8 vCPUs (AMD EPYC).", "r²SCAN+rVV10 search for the saddle and its two sides, in VASP, with the learned potential PET-MAD choosing the steps, 6 runs (128 atoms): 1,480 to 2,905 s each on 16 vCPUs (AMD EPYC, Intel Xeon).", "r²SCAN+rVV10 relaxation of the products, in VASP, with the learned potential PET-MAD choosing the steps, 12 runs (123 atoms): 206 to 587 s each on 16 vCPUs (AMD EPYC, Intel Xeon).", "single points in r²SCAN+rVV10, then rev-vdW-DF2, then r²SCAN, then PBE0-D3(BJ), in VASP, 23 runs (3 to 128 atoms): 158 to 1,884 s each on 16 vCPUs (AMD EPYC, Intel Xeon).", "r²SCAN+rVV10 vibrations of the reacting atoms, by finite differences, in VASP, 24 runs (123 to 128 atoms): 842 to 2,752 s each on 16 vCPUs (AMD EPYC, Intel Xeon).", "r²SCAN+rVV10 single points with no spin, opposed spins and as a triplet, in VASP, 12 runs (123 to 128 atoms): 431 to 3,003 s each on 16 vCPUs (AMD EPYC, Intel Xeon).", "r²SCAN+rVV10 relaxation of the film once the gas is taken out, in VASP, with the learned potential PET-MAD choosing the steps, 6 runs (125 atoms): 365 to 628 s each on 16 vCPUs (AMD EPYC, Intel Xeon).", "r²SCAN+rVV10 relaxation and vibrations of the free gas, in VASP, 2 runs (3 to 5 atoms): 507 to 632 s each on 16 vCPUs (Intel Xeon)."]}